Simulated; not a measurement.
{"property": "core-level binding energies and their shifts (XPS)", "surface": "bare anatase TiO₂(101)", "species": "O (oxygen atom), adsorbed whole. It is bonded to 1 O and 2 Ti of the surface.", "structure_from": "r²SCAN+rVV10 in our DFT code relaxed it, after a search with a learned potential. It's the lowest structure found in which the adsorbate stays whole, and its reactions, which may lead lower, weren't searched for. In that functional it lies at -2.15 eV from the clean slab and the free adsorbate.", "series": ["Core levels after adsorption of single atoms on bare anatase TiO₂(101), changing the element", "Core levels after adsorption of OHx on bare anatase TiO₂(101), changing the number of H", "Core levels after adsorption of O on bare oxides, changing the oxide", "Core levels after adsorption of O on bare TiO₂ and SrTiO₃, changing the form and face"], "slab": "The slab was cut from the bulk crystal, with 4 corrugated layers, of which the lowest is held. Its back is bare and relaxed. Here its cell has 97 O and 48 Ti in all, on 1.16 nm², which makes 0.86 of the added species per nm².", "definition": "A binding energy is the energy that takes one electron out of that atom's core shell, with the other electrons relaxed and the nuclei held, as in the main line of an X-ray photoelectron spectrum (XPS). It counts from the clean face's vacuum level, with the substrate's own lines held where they are on the clean face, as spectra are aligned in practice. A measured spectrum counts from the sample's Fermi level, and so lies several eV lower, so it's the distances between the lines here, the substrate's included, that compare with one. A shift is this line less the other, so that a positive one is a higher binding energy. Its initial-state part is the change in the depth of the shell's Kohn–Sham level without a hole, and its final-state part is the rest, which is negative where the hole is better screened. Satellites, multiplets and vibrations are left out.", "method": "Plane-wave PAW DFT in VASP 6.6.1, in r²SCAN, HSE06 and PBEsol, all on that one structure, with a cutoff of 450 eV, real-space projectors, Gaussian smearing of 0.05 eV, the Γ point, and the Coulomb kernel cut off across the vacuum. The PAW files are O and Ti_sv. Each energy is the difference of two self-consistent total energies, with and without the hole (ΔSCF). The hole is spherical and has no spin, and the rest of the core is frozen. The runs have no spin. The electron leaves the slab. Our own classical correction turns the thin slab, with a hole in every cell, into a thick solid with one hole. It treats the hole as a charge in a layered dielectric (after Komsa and Pasquarello, Phys. Rev. Lett. 110, 095505, 2013), whose permittivity is the slab's own answer to a field in r²SCAN. With a hole the bands' fillings are held, with few or no empty bands, so VASP's warnings of too few bands and of their order are expected. The energy is minimised until a step gains under 3 meV, or for at most 16 steps (twice, if those still gain over 30), in PBEsol from the ground state's orbitals, and then in each other functional from the last one's. That aims at the state which grows out of the ground state, though where the hole pulls an empty level down, electrons can drift into it. Charges are Bader's, from critic2, and count the hole's own. They're only a rough guide to a shift, since a hole makes its atom's basin swell, and the border between two atoms of one element moves easily. So a species' gain of Bader electrons overstates what the hole draws from the slab, most of all where its atom is bonded to the surface. A bond here is a distance within about 0.4 Å of the sum of two covalent radii.", "scale": "The calculation gives only differences, so each functional is made to match one measured line of each element, which no shift depends on: O 1s at 539.9 eV in H2O gas (as given by Ozaki et al., 2016); Ti 2p3/2 at 453.8 eV from the Fermi level in titanium (as given by the X-Ray Data Booklet), with HSE06 made to match r²SCAN on TiCl4 gas instead. ", "known_errors": "Our lab check was on OH, water and small molecules on oxides, half of them on TiO₂. r²SCAN missed 14 measured shifts between two lines of one element in one sample by 0.30 eV on average, or 11% of their mean size (HSE06 by 0.31 eV and PBEsol by 0.29 eV), and by 1.1 at most, and had the right sign in 14 of the 14 of 0.2 eV or more. It missed 4 distances between lines of unlike elements by 0.34 eV on average, or 0.16% (HSE06 by 0.26 eV and PBEsol by 0.53 eV), and by 0.5 at most. That met our own marks. A transition metal's own line in a compound is less sure: r²SCAN missed 6 measured shifts of Ti, Cr, Fe and Co between gases by 0.45 eV on average, or 18% (HSE06 by 0.30 eV). The scale of Ti is set in a metallic crystal, and carries over to other materials less well. On such scales r²SCAN's binding energies of gases were off from measurements by -0.1 to +0.1 eV for Sn, -1.2 to -0.3 eV for Ti, -1.1 to -0.3 eV for Cr, +0.3 to +0.4 eV for Fe and +0.2 to +0.9 eV for Co (at most 0.3%), and no other element was tested. A distance between such a line and another element's has that error too, and shifts between like compounds should be surer. On the molecules by which we chose the PAW files, r²SCAN's shifts differed on average from those of all-electron PySCF, whose whole core relaxes, by 0.03 eV for O (2%; 8 molecules; 0.05 eV in the final-state part alone) and 0.09 eV for Ti (3%; 3 molecules; 0.10 eV in the final-state part alone). In tests on a few insulators and semiconductors, a line moved by 0.03 eV on average and 0.16 at most with the holes twice as far apart, at the same coverage (21 holes, in PBEsol); by 0.03 eV on average and 0.10 at most with a thicker slab (9 holes, in PBEsol); by 0.01 eV on average and 0.08 at most with a finer k-mesh (15 holes, in PBEsol); by 0.03 eV on average and 0.13 at most with a cutoff of 600 eV and exact projectors (9 holes, in r²SCAN). Between our thin slabs of one compound, the distance of the substrate's own lines from each other varies by up to about 0.4 eV (0.7 in SrTiO₃). No shift of a surface species from a free molecule was checked against measurements, and such a one also has the error of the face's vacuum level. The lines are for this coverage, and include the field of the species in the other cells. In three PBEsol tests outside metals, a quarter of the coverage moved a line by 0.14 to 0.37 eV, or 14 to 27% of the species' change to the vacuum level. A line also depends on its structure: bonds 0.02 Å shorter moved one molecule's Hf 4f by 0.22 eV.", "substrate": {"about": "Its own lines are of a hole on one atom near the clean slab's middle, which is only 6 Å under its outermost atoms, moved by their initial-state shifts to the mean of that element's atoms there.", "binding_energy_eV": {"Ti 2p3/2": {"r²SCAN": 463.4, "HSE06": 463.7, "PBEsol": 462.98}, "O 1s": {"r²SCAN": 535.58, "HSE06": 535.64, "PBEsol": 535.67}}, "electronic_permittivity_in_the_slab's_middle_in_r²SCAN": 5.3, "change_of_the_vacuum_level_from_the_clean_face's_in_r²SCAN_eV": -0.04}, "lines": [{"line": "O 1s", "atom": "O1", "which_is": "O, bonded to O and 2 Ti of the surface", "atoms_like_it_with_itself": 1, "bond_lengths_ang": {"surface O": [1.44], "surface Ti": [2.01, 2.02]}, "height_over_the_clean_face's_outermost_heavy_atom_ang": 0.1, "binding_energy_eV": {"r²SCAN": 538.07, "HSE06": 538.15, "PBEsol": 538.2}, "shifts": [{"from": "the substrate's own line", "eV": {"r²SCAN": 2.48, "HSE06": 2.5, "PBEsol": 2.53}, "initial-state_part_in_r²SCAN_eV": 2.03, "final-state_part_in_r²SCAN_eV": 0.45}, {"from": "free H2O's O bonded to 2 H", "eV": {"r²SCAN": -1.83, "HSE06": -1.75, "PBEsol": -1.7}, "initial-state_part_in_r²SCAN_eV": 2.63, "final-state_part_in_r²SCAN_eV": -4.46}], "in_r²SCAN": {"bader_charge_without_and_with_the_hole_e": [-0.54, -0.32], "species'_gain_of_bader_electrons_with_the_hole": 0.78, "correction_for_the_hole's_images_already_included_eV": 3.04}}, {"line": "Ti 2p3/2", "atom": "Ti2", "which_is": "surface Ti bonded to 6 O, and to O of the species", "atoms_like_it_with_itself": 1, "bond_lengths_ang": {"O": [1.94, 1.97, 1.97, 2.02, 2.03, 2.08], "species O": [2.02]}, "height_over_the_clean_face's_outermost_heavy_atom_ang": -1.4, "binding_energy_eV": {"r²SCAN": 463.59, "HSE06": 463.84, "PBEsol": 463.19}, "shifts": [{"from": "the substrate's own line", "eV": {"r²SCAN": 0.19, "HSE06": 0.14, "PBEsol": 0.21}, "initial-state_part_in_r²SCAN_eV": 0.14, "final-state_part_in_r²SCAN_eV": 0.05}], "in_r²SCAN": {"bader_charge_without_and_with_the_hole_e": [2.28, 2.07], "correction_for_the_hole's_images_already_included_eV": 2.96}}, {"line": "O 1s", "atom": "O3", "which_is": "surface O bonded to 2 Ti, and to O of the species", "atoms_like_it_with_itself": 1, "bond_lengths_ang": {"Ti": [2.01, 2.02], "species O": [1.44]}, "height_over_the_clean_face's_outermost_heavy_atom_ang": 0.1, "binding_energy_eV": {"r²SCAN": 538.07, "HSE06": 538.15, "PBEsol": 538.2}, "shifts": [{"from": "the substrate's own line", "eV": {"r²SCAN": 2.49, "HSE06": 2.5, "PBEsol": 2.53}, "initial-state_part_in_r²SCAN_eV": 2.03, "final-state_part_in_r²SCAN_eV": 0.46}], "in_r²SCAN": {"bader_charge_without_and_with_the_hole_e": [-0.54, -0.32], "correction_for_the_hole's_images_already_included_eV": 3.04}}, {"line": "Ti 2p3/2", "atom": "Ti4", "which_is": "surface Ti bonded to 5 O, and to O of the species", "atoms_like_it_with_itself": 1, "bond_lengths_ang": {"O": [1.76, 1.97, 2.01, 2.01, 2.01], "species O": [2.01]}, "height_over_the_clean_face's_outermost_heavy_atom_ang": -0.8, "binding_energy_eV": {"r²SCAN": 463.25, "HSE06": 463.46, "PBEsol": 462.84}, "shifts": [{"from": "the substrate's own line", "eV": {"r²SCAN": -0.15, "HSE06": -0.24, "PBEsol": -0.14}, "initial-state_part_in_r²SCAN_eV": -0.26, "final-state_part_in_r²SCAN_eV": 0.11}], "in_r²SCAN": {"bader_charge_without_and_with_the_hole_e": [2.23, 2.02], "correction_for_the_hole's_images_already_included_eV": 2.96}}], "agreement_of_the_functionals": {"shifts_whose_sign_they_agree_on": 5, "shifts_whose_sign_they_disagree_on": 0, "their_mean_span": "0.08 eV, or 5% of the shifts' mean size"}, "clean_face's_top_atoms'_binding_energies_in_r²SCAN_eV": ["O bonded to 2 Ti, 0.0 Å deep: 535.58", "Ti bonded to 5 O, 0.9 Å deep: 463.26", "O bonded to 3 Ti, 0.6 Å deep: 535.92", "Ti bonded to 6 O, 1.4 Å deep: 463.46", "O bonded to 3 Ti, 1.4 Å deep: 535.66", "O bonded to 3 Ti, 2.4 Å deep: 536.18"], "structure": {"about": "In Å, with z along the outward normal. The atoms with lines are numbered, and the rest of the species and the slab's nearest atoms follow.", "cell_ang": [[11.325, 0.0, 0.0], [0.0, 10.247, 0.0], [0.0, 0.0, 23.0]], "atoms": ["O1 0.00 0.00 0.00", "Ti2 0.72 1.15 -1.50", "O3 1.44 0.00 0.00", "Ti4 0.72 -1.65 -0.90", "O 0.72 -0.73 -2.40", "O 0.72 2.91 -0.70", "O -1.20 1.58 -1.62", "O 2.64 1.58 -1.62", "O 0.72 -3.53 -1.48", "O -1.20 -2.20 -0.71", "O 2.65 -2.20 -0.71", "O 0.72 1.52 -3.50", "O -3.02 -0.04 -0.10", "O 4.46 -0.04 -0.10", "Ti 2.63 3.47 -0.97", "Ti -1.18 3.47 -0.97", "Ti 2.62 -3.99 -1.49", "Ti -1.18 -3.99 -1.49", "Ti 0.72 -0.23 -4.38", "Ti 4.49 1.13 -1.52", "Ti -3.05 1.13 -1.52"]}, "run_times": ["the ground state of a slab in VASP, in PBEsol and then r²SCAN and then HSE06, with its answer to a field (145 atoms): 3,035 s on 16 vCPUs (AMD EPYC).", "a core hole of a slab in VASP, in PBEsol and then r²SCAN and then HSE06, 4 runs (145 atoms): 1,894 to 2,482 s each on 16 vCPUs (AMD EPYC, Intel Xeon)."]}